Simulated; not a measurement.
{"formula": "BaLaCu2Ge2", "space_group": "P-3m1", "property": "Bader charges", "method": {"name": "r²SCAN, with Bader's analysis of the density", "program": "our DFT code", "known_error": "In our tests on over 100 crystals, our DFT code's and VASP's mean charges of an element differed by 0.01 e in the median, and by about 0.3 e at most, in perchlorates, where our DFT code's match a calculation with all the electrons."}, "notes": ["A Bader charge is not an oxidation state: in a salt it's usually smaller, and in an alloy it also counts how the atoms share the space.", "Our own script averages the atoms' charges, and gives any maximum of the density on a bond between two like atoms of a non-metal or metalloid to those atoms.", "Electrons between the atoms, as in an electride, count as an atom's unless the density has a maximum there."], "values": {"mean_charges_e": {"Ba": 1.25, "La": 1.58, "Cu": -0.38, "Ge": -1.04}, "mean_basin_volumes_Å3": {"Ba": 28.2, "La": 22.6, "Cu": 19.2, "Ge": 27.6}}, "structure": {"cell": {"a": 4.274, "c": 9.123}, "sites": [["Ba", "1a", 0, 0, 0], ["La", "1b", 0, 0, 0.5], ["Cu", "2d", "1/3", "2/3", 0.2714], ["Ge", "2d", "1/3", "2/3", 0.7284]], "relaxed_in": "r²SCAN", "starting_structure": "a calculated one from the Alexandria database"}, "ground_state": {"method": "r²SCAN", "program": "our DFT code", "energy_above_hull_meV_per_atom": 24, "magnetic_order": "none"}, "run_times": {"this_property": ["Our DFT code, r²SCAN single point with Bader charges (6 atoms, 882 k-points): 25 s on 4 vCPUs (AMD EPYC)."]}}